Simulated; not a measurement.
{"formula": "Al2Si2O7", "space_group": "C2/c", "property": "quasiparticle band gap", "method": {"name": "G₀W₀ from r²SCAN, without phonons or spin–orbit coupling", "program": "dft", "known_error": "In our tests on 11 crystals to which it gave over 7 eV, G₀W₀ from r²SCAN missed the measured band gap by 0.45 eV on average and by up to 0.9, and was too wide in all five oxides and too narrow in three of four fluorides."}, "notes": ["Those differ slightly, which adds to the error of any difference between the runs, and can by itself fail a check.", "Excitons absorb light below this gap: by some tens of meV in a covalent semiconductor, by up to several tenths of an eV in an oxide, and by 1 to 4 eV where molecular ions or separate groups, such as NO₂⁻ or VO₄³⁻, hold them.", "The DFT code gives the quasiparticle levels, and our own scripts extrapolate them in plane waves and k-points and interpolate them onto a denser mesh of k-points.", "Coordinates of k are in the reciprocal axes of the conventional cell."], "caution": "Some of these results are doubtful; see the notes after them.", "values": {"band_gap_eV": 8.87, "gap_type": "direct, or nearly so", "valence_top_at": "Γ", "conduction_bottom_at": "Γ", "least_direct_gap_eV": 8.87, "numerical_error_eV": 0.09, "quasiparticle_weight_at_valence_top": 0.82, "quasiparticle_weight_at_conduction_bottom": 0.87, "gap_between_the_same_states_in_r²SCAN_eV": 6.07, "gap_between_the_same_states_with_bare_exchange_eV": 16.1}, "structure": {"cell": {"a": 6.91, "b": 7.656, "c": 9.4, "beta": 111.5}, "sites": [["Al", "8f", 0.1753, 0.0743, 0.4782], ["Si", "8f", 0.2386, 0.2533, 0.7953], ["O", "4e", 0, 0.6817, 0.25], ["O", "8f", 0.1078, 0.0901, 0.1055], ["O", "8f", 0.2144, 0.4209, 0.106], ["O", "8f", 0.2192, 0.2685, 0.366]], "relaxed_in": "r²SCAN", "starting_structure": "a calculated one from the Materials Project"}, "ground_state": {"method": "r²SCAN", "program": "dft", "energy_above_hull_meV_per_atom": 8, "band_gap_eV": 6.07, "magnetic_order": "none"}, "notes_on_the_results": {"notes": ["Other k-points, in another valley or along a flat band, lie so near an edge in energy that whether the gap is direct is too close to tell. Taken at face value, the valence band is 0.02 eV lower at a point near k = (0.22, 0, 0.22) than at Γ.", "On 32 k-points, with the screening and the empty bands cut off at 100 eV, G₀W₀'s gap is an unconverged 8.29 eV. Extrapolating the mesh, from 16 and 32 points, changes that by −0.01 eV. Extrapolating the basis, by runs with harder PAW files and cutoffs of up to 260 eV on a coarser mesh, and by a remainder that is fitted to higher cutoffs in small cells, changes it by +0.59 eV. The numerical error is about ±0.09 eV, mostly from the basis.", "Leaving out phonons usually makes so wide a gap wider than the real one, but G₀W₀ itself can fall short here, and the two errors then partly cancel: against measured gaps with the phonons' narrowing removed, G₀W₀ from r²SCAN was 0.3 eV too narrow in MgO and 0.9 in LiF."]}, "run_times": {"this_property": ["G₀W₀@r²SCAN quasiparticle energies with their ground state, 2 runs (22 atoms, 581 bands, 100 eV screening cutoff): 28 s (16 k-points) and 34 s (3 k-points) on 4 vCPUs.", "G₀W₀@r²SCAN quasiparticle energies with their ground state (22 atoms, 32 k-points, 581 bands, 100 eV screening cutoff): 29 s on 16 vCPUs (AMD EPYC).", "G₀W₀@r²SCAN quasiparticle energies with their ground state, 2 runs (22 atoms, 3 k-points): 61 s (637 bands, 105 eV screening cutoff) and 2.5 min (1,185 bands, 165 eV screening cutoff) on 4 vCPUs (AMD EPYC).", "G₀W₀@r²SCAN quasiparticle energies with their ground state (22 atoms, 3 k-points, 2,275 bands, 260 eV screening cutoff): 4.2 min on 16 vCPUs (AMD EPYC).", "r²SCAN single point with band energies (22 atoms, 45 k-points, bands at 12 k-points): 12 s on 4 vCPUs (Intel Xeon 6975P-C).", "Together these used 95 vCPU-minutes."]}}